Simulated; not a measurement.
{"formula": "ZrTa2Te6", "space_group": "C2/m", "property": "Bader charges", "method": {"name": "r²SCAN+rVV10, with Bader's analysis of the density", "program": "our DFT code", "known_error": "In our tests on over 100 crystals, our DFT code's and VASP's mean charges of an element differed by 0.01 e in the median, and by about 0.3 e at most, in perchlorates, where our DFT code's match a calculation with all the electrons."}, "notes": ["Sites are numbered by element in the order of the structure's list, and are given only where an element's atoms differ by 0.05 e or more.", "A Bader charge is not an oxidation state: in a salt it's usually smaller, and in an alloy it also counts how the atoms share the space.", "Our own script averages the atoms' charges, and gives any maximum of the density on a bond between two like atoms of a non-metal or metalloid to those atoms.", "Electrons between the atoms, as in an electride, count as an atom's unless the density has a maximum there.", "The values leave out spin–orbit coupling."], "values": {"mean_charges_e": {"Zr": 1.67, "Ta": 1.34, "Te": -0.72}, "charges_of_unlike_sites_e": {"Te1": -0.73, "Te2": -0.66, "Te3": -0.79}, "mean_basin_volumes_Å3": {"Zr": 14.7, "Ta": 16.0, "Te": 34.7}}, "structure": {"cell": {"a": 15.192, "b": 3.78, "c": 9.489, "beta": 110.56}, "sites": [["Zr", "2a", 0, 0, 0], ["Ta", "4i", 0.3288, 0, 0.6585], ["Te", "4i", 0.0293, 0, 0.3165], ["Te", "4i", 0.3101, 0, 0.3567], ["Te", "4i", 0.3524, 0, 0.9688]], "relaxed_in": "r²SCAN+rVV10", "starting_structure": "a calculated one from the Alexandria database"}, "ground_state": {"method": "r²SCAN+rVV10", "program": "our DFT code", "energy_above_hull_meV_per_atom": 42, "magnetic_order": "none"}, "run_times": {"this_property": ["Our DFT code, r²SCAN+rVV10 single point with Bader charges (9 atoms, 432 k-points): 23 s on 16 vCPUs (AMD EPYC)."]}}